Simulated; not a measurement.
{"formula": "Rb3Na2IrO6", "space_group": "C2/m", "property": "band gap", "method": {"name": "HSE06, without phonons or spin–orbit coupling", "program": "dft", "known_error": "In our one test on a magnet of a 4d or 5d metal HSE06's gap was about 2 eV wider than the measured one, and in 44 magnetic insulators of 3d metals it missed by 0.7 eV on average."}, "notes": ["The least direct gap is taken within one spin.", "HSE06 with spin–orbit coupling isn't set up here for magnets.", "Spin–orbit coupling, which is left out, may change this gap.", "An atomic sphere holds only a third to three quarters of a 4d or 5d ion's spin.", "Coordinates of k are in the reciprocal axes of the conventional cell.", "The remaining notes are on the crystal's structure and ground state.", "Without a U, r²SCAN can turn an insulating oxide or halide with moments into a metal.", "The magnetic orders were compared without spin–orbit coupling, which is strong on Ir, and can change which is lowest.", "r²SCAN can give a metal moments that are too large, or that the real one lacks, and can choose the wrong order."], "caution": "Some of these results are doubtful; see the notes after them.", "values": {"band_gap_eV": 0.9, "gap_type": "indirect", "valence_top_at": "zone-boundary point k = (0, 1, 0)", "conduction_bottom_at": "Γ", "least_direct_gap_eV": 1.0, "least_direct_gap_at": "Γ", "band_gap_with_spin_orbit_eV": null, "sizes_of_the_largest_moments_within_atomic_spheres_μB": {"Ir": 0.81, "O": 0.25}}, "structure": {"cell": {"a": 5.943, "b": 10.286, "c": 6.422, "beta": 107.55}, "sites": [["Rb", "2a", 0, 0, 0], ["Rb", "4g", 0, 0.3234, 0], ["Na", "4h", 0, 0.1649, 0.5], ["Ir", "2d", 0, 0.5, 0.5], ["O", "4i", 0.2959, 0, 0.6847], ["O", "8j", 0.1941, 0.3671, 0.6744]], "relaxed_in": "r²SCAN", "starting_structure": "a calculated one from the Alexandria database"}, "ground_state": {"method": "r²SCAN", "program": "dft", "energy_above_hull_meV_per_atom": 38, "band_gap_eV": 0.0, "band_gap_with_spin_orbit_eV": 0.0, "magnetic_order": "ferromagnetic"}, "notes_on_the_results": {"notes": ["Both edges belong to the majority spin.", "HSE06 can hold up moments and open a false gap in a compound of a 4d or 5d metal that is really a metal, as many ruthenates and molybdates are.", "The structure was relaxed as a metal's, since r²SCAN leaves it no gap."]}, "run_times": {"this_property": ["HSE06 single point with band energies, 3 runs (12 atoms, 100 k-points, spin-polarised): from 48 s (bands at 14 k-points) to 1.7 min (bands at 5 k-points) on 16 vCPUs, summing to 4.0 min.", "PBEsol+U single point, 6 runs (12 atoms, 18 k-points, spin-polarised): 9 to 17 s each on 4 vCPUs (Intel Xeon), summing to 68 s.", "PBEsol+U search for the lowest filling of the orbitals (12 atoms, 18 k-points, spin-polarised, light settings): 64 s on 4 vCPUs (Intel Xeon).", "Together these used 74 vCPU-minutes."]}}